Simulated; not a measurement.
{"material": "amorphous C₆₈Si₂₃H₉ at 2.766 g/cm³", "family": "covalent amorphous films", "design": {"base": "C", "second": "Si", "second_percent": 23, "third": "H", "third_percent": 9, "fourth": null, "fourth_percent": 0, "packing": 100}, "nominal_atomic_percent": {"C": 68.0, "H": 9.0, "Si": 23.0}, "method": "One cell of this glass, which learned potentials quenched from the melt and DFT then relaxed. One cell's values scatter about the glass's. Springs hindered gas molecules from forming while it was hot, and where there is Si they also hinder any O from bonding to C or H. The density is an input. So fast a quench leaves far more dangling bonds than a real film has, and the composition may really crystallise or unmix. VASP then calculated the cells in r²SCAN+rVV10 at one k-point, without spin. A cell counts as relaxed if no force is over 0.15 eV/Å. A learned potential proposes how the ions follow a strain or a field, and directions in which it slides are pinned. That can leave one cell's modulus a fifth too high. The moduli are Voigt's averages, an upper bound. Neighbours are counted within 0.4 Å of the sum of their covalent radii but not across four-membered rings, and their means are over the atoms other than hydrogen. The mean bond length averages each kind of bond's median, and leaves out bonds to hydrogen. The formation energy is from the elements' crystals and molecules, whose runs had their own cutoff and k-meshes, with no correction. The electrons' responses are plain r²SCAN's. The spectrum is of independent electrons on a finer mesh, with the empty bands raised by HSE06's shift. The index is at 633 nm, from ε∞ in a finite field, with that spectrum's dispersion. A defect's absorption can pull a cell's index below √ε∞.", "check_against_measurements": {"summary": "Against measurements on deposited films, at their measured densities, this method's mean error, and its root-mean-square error in a change, were: Young's modulus 15% high and 31% (9 cases, and 4 with no value); index 31% high and 76% (10 cases, and 7 with no value); dielectric constant κ 4% low and 23% (13 cases, and 1 with no value). Over amorphous materials of all sorts, they were 1% high and 2% for 50 bond lengths, and 1% high and 13% for 53 coordination numbers. The index did no better than predicting no change. No formation energy or thermal conductivity was compared.", "properties": {"Young's modulus": {"bar": "missed, with an error in a change of 31%, against a bar of 22% and 143% for predicting no change", "least_change_taken_as_resolved": "37%"}, "dielectric constant κ": {"bar": "missed, with an error in a change of 23%, against a bar of 15% and 40% for predicting no change", "least_change_taken_as_resolved": "27%"}, "mean bond length": {"bar": "missed, with an error in a change of 2.7% among films, against a bar of 2% and 22% for predicting no change", "least_change_taken_as_resolved": "4%"}, "mean coordination number": {"bar": "missed, with an error in a change of 13% (15% among films), against a bar of 10% and 69% for predicting no change", "least_change_taken_as_resolved": "17%"}}, "failed": {"refractive index": "an error in a change of 76%, against a bar of 3.5% and 18% for predicting no change"}}, "atoms_in_the_cell": {"C": 72, "H": 8, "Si": 25}, "density_g_per_cm3": 2.766, "youngs_modulus_gpa": 291.252, "mean_coordination": 3.67, "mean_bond_length_angstrom": 1.736, "formation_energy_ev_per_atom": 0.492, "pressure_gpa": 5.838, "bulk_modulus_gpa": 186.202, "shear_modulus_gpa": 117.506, "failures": [], "structure_from_the_learned_potential": {"cubic_cell_side_angstrom": 9.815, "positions_angstrom": {"C": [[6.133, 0.533, 0.955], [7.378, 6.62, 3.603], [2.212, 0.401, 9.312], [8.869, 3.27, 6.75], [4.692, 7.399, 7.927], [4.951, 0.065, 7.606], [5.199, 4.485, 2.551], [9.593, 7.719, 3.846], [2.107, 6.858, 7.563], [3.574, 7.451, 5.814], [8.521, 6.647, 1.312], [9.429, 2.851, 8.028], [0.65, 1.838, 8.037], [5.68, 8.486, 7.59], [7.436, 3.453, 6.487], [3.735, 7.589, 1.536], [1.744, 9.035, 1.657], [7.754, 7.577, 0.485], [3.507, 5.914, 5.845], [2.743, 7.392, 3.513], [6.813, 0.585, 5.746], [6.176, 6.002, 4.388], [7.347, 8.983, 5.394], [0.722, 5.342, 1.657], [3.793, 5.13, 4.556], [8.702, 6.687, 4.374], [8.951, 3.142, 9.318], [0.165, 6.439, 6.306], [7.895, 5.887, 2.376], [8.775, 8.671, 5.783], [5.196, 6.429, 8.885], [1.808, 1.4, 4.927], [4.116, 4.55, 1.542], [3.869, 3.64, 4.827], [9.803, 6.33, 0.918], [8.692, 6.991, 5.873], [2.591, 8.148, 4.858], [3.349, 7.734, 7.378], [2.456, 7.991, 2.212], [2.442, 2.761, 2.366], [0.957, 5.359, 5.969], [0.999, 7.571, 6.861], [0.539, 6.962, 9.564], [1.139, 1.349, 9.242], [6.059, 0.987, 8.2], [4.773, 0.336, 1.31], [2.255, 5.54, 6.665], [2.58, 9.471, 0.577], [3.997, 8.966, 0.725], [9.556, 3.243, 5.465], [4.29, 7.152, 3.004], [0.087, 8.796, 4.821], [6.529, 8.008, 6.376], [1.639, 6.456, 8.943], [6.68, 0.505, 9.484], [7.95, 9.789, 9.152], [9.111, 9.23, 7.082], [2.335, 5.346, 9.546], [1.845, 4.829, 1.044], [5.173, 8.261, 3.531], [8.202, 0.194, 7.772], [8.963, 2.285, 4.502], [4.928, 5.664, 3.572], [2.864, 3.961, 1.673], [0.725, 4.19, 5.054], [3.035, 2.636, 7.571], [0.216, 8.471, 7.737], [9.717, 8.114, 9.043], [7.437, 6.772, 6.765], [8.566, 8.637, 9.672], [7.119, 0.772, 7.182], [1.284, 8.217, 5.497]], "H": [[4.484, 8.725, 9.604], [2.197, 6.459, 3.61], [6.355, 8.52, 8.442], [0.298, 7.634, 2.911], [2.911, 5.217, 3.923], [3.394, 2.165, 8.49], [6.818, 7.909, 0.933], [4.695, 9.206, 3.339]], "Si": [[4.925, 0.683, 5.845], [8.573, 2.817, 2.706], [4.807, 5.369, 7.277], [6.951, 4.371, 1.899], [3.166, 0.224, 4.443], [2.837, 4.367, 7.991], [3.815, 1.382, 2.509], [5.287, 7.513, 5.182], [7.527, 0.56, 2.25], [2.173, 3.053, 4.227], [4.0, 6.021, 0.444], [6.192, 2.934, 7.851], [5.171, 2.902, 3.642], [0.256, 2.274, 0.818], [7.153, 2.246, 4.947], [1.864, 1.405, 6.744], [0.268, 0.781, 4.147], [7.133, 6.36, 8.756], [7.407, 4.124, 9.477], [7.003, 8.503, 3.517], [6.684, 5.185, 6.035], [9.476, 5.001, 3.232], [4.407, 2.853, 6.392], [3.11, 9.625, 7.78], [0.096, 0.207, 1.916]]}}, "structure_relaxed_by_dft": {"cubic_cell_side_angstrom": 9.815, "positions_angstrom": {"C": [[6.062, 0.592, 0.961], [7.367, 6.679, 3.532], [2.067, 0.4, 9.358], [8.878, 3.302, 6.66], [4.682, 7.499, 7.984], [4.966, 0.101, 7.632], [5.199, 4.479, 2.544], [9.602, 7.879, 3.626], [2.122, 6.861, 7.582], [3.604, 7.443, 5.837], [8.499, 6.618, 1.242], [9.391, 2.886, 7.919], [0.58, 1.86, 8.025], [5.687, 8.529, 7.612], [7.441, 3.48, 6.4], [3.751, 7.59, 1.509], [1.662, 8.918, 1.682], [7.766, 7.578, 0.406], [3.558, 5.901, 5.89], [2.774, 7.338, 3.508], [6.844, 0.594, 5.746], [6.184, 6.043, 4.362], [7.356, 9.006, 5.376], [0.732, 5.37, 1.685], [3.828, 5.127, 4.581], [8.715, 6.716, 4.25], [8.792, 3.195, 9.172], [0.196, 6.484, 6.24], [7.847, 5.886, 2.311], [8.791, 8.66, 5.756], [5.179, 6.438, 8.784], [1.835, 1.392, 4.959], [4.13, 4.524, 1.51], [3.944, 3.645, 4.88], [9.796, 6.327, 0.909], [8.719, 7.03, 5.8], [2.616, 8.117, 4.865], [3.353, 7.76, 7.379], [2.464, 7.928, 2.2], [2.558, 2.779, 2.477], [0.992, 5.382, 5.959], [1.01, 7.587, 6.88], [0.555, 6.968, 9.569], [0.927, 1.296, 9.266], [6.08, 1.017, 8.219], [4.724, 0.34, 1.303], [2.279, 5.552, 6.698], [2.446, 9.427, 0.59], [3.926, 8.976, 0.713], [9.604, 3.263, 5.41], [4.295, 7.146, 2.995], [0.144, 8.773, 4.823], [6.538, 8.034, 6.372], [1.641, 6.441, 8.947], [6.689, 0.499, 9.495], [7.97, 0.006, 9.197], [9.108, 9.205, 7.083], [2.31, 5.312, 9.556], [1.83, 4.806, 1.069], [5.138, 8.292, 3.53], [8.195, 0.165, 7.795], [9.035, 2.296, 4.451], [4.937, 5.665, 3.565], [2.867, 3.954, 1.685], [0.794, 4.201, 5.054], [3.036, 2.585, 7.605], [0.21, 8.465, 7.76], [9.777, 8.157, 9.095], [7.46, 6.799, 6.726], [8.698, 8.735, 0.055], [7.137, 0.779, 7.194], [1.312, 8.246, 5.523]], "H": [[4.39, 8.753, 9.568], [2.228, 6.406, 3.631], [6.371, 8.551, 8.468], [0.689, 7.412, 3.256], [2.931, 5.193, 3.962], [3.399, 2.12, 8.534], [6.852, 7.937, 0.9], [4.633, 9.225, 3.321]], "Si": [[4.95, 0.689, 5.855], [8.653, 2.89, 2.656], [4.819, 5.202, 7.267], [6.927, 4.365, 1.829], [3.173, 0.194, 4.509], [2.795, 4.319, 8.022], [3.846, 1.396, 2.599], [5.307, 7.544, 5.174], [7.388, 0.776, 2.33], [2.222, 3.061, 4.271], [3.989, 5.993, 0.402], [6.235, 2.939, 7.81], [5.226, 2.923, 3.668], [9.623, 2.248, 0.64], [7.207, 2.221, 4.888], [1.831, 1.404, 6.781], [0.295, 0.803, 4.128], [7.149, 6.441, 8.682], [7.314, 4.221, 9.392], [6.967, 8.552, 3.473], [6.715, 5.197, 5.987], [9.426, 5.083, 3.219], [4.42, 2.826, 6.439], [3.098, 9.658, 7.842], [9.61, 9.208, 2.11]]}}, "run_times": ["melt and quenches on learned NEPs in LAMMPS, and an anneal on PET-MAD-S 1.6, 6 runs (105 to 109 atoms): 6,288 to 7,293 s each on 4 vCPUs (AMD EPYC).", "r²SCAN+rVV10 relaxation in VASP, 3 runs (105 to 109 atoms): 404 to 2,530 s each on 16 vCPUs (AMD EPYC).", "r²SCAN response to a field in VASP, with no result: 48 s on 16 vCPUs (AMD EPYC).", "r²SCAN+rVV10 elastic constants in VASP, 3 runs (105 to 109 atoms): 376 to 935 s each on 16 vCPUs (AMD EPYC, Intel Xeon).", "HSE06 levels in VASP, 2 runs (109 atoms): 103 to 114 s each on 16 vCPUs (AMD EPYC).", "r²SCAN optical spectrum in VASP, 2 runs (109 atoms): 217 to 303 s each on 16 vCPUs (AMD EPYC, Intel Xeon).", "r²SCAN response to a field in VASP (109 atoms): 1,584 s on 16 vCPUs (AMD EPYC).", "r²SCAN+rVV10 force constants in VASP (109 atoms): 424 s on 16 vCPUs (Intel Xeon)."]}